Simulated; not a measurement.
{"formula": "Ce2MgSi2", "space_group": "P4/mbm", "property": "a calculation that gave no result", "of": {"calculation": "harmonic phonons", "settings": {"functional": "r2SCAN", "listed": true, "wide": true}}, "method": {"name": "harmonic phonons, for the crystal as relaxed in r²SCAN", "program": "dft"}, "notes": ["The remaining notes are on the crystal's structure and ground state.", "r²SCAN leaves the 4f electron of trivalent Ce at the Fermi level, which can make an insulator a metal. A partly filled 4f shell has several states in r²SCAN, and a calculation can end in one that is up to 0.1 eV per atom above the lowest.", "r²SCAN can give a metal moments that are too large, or that the real one lacks, and can choose the wrong order."], "caution": "The crystal's structure or ground state is in some doubt; see the notes after the results.", "structure": {"cell": {"a": 7.412, "c": 4.371}, "sites": [["Ce", "4g", 0.18, 0.68, 0], ["Mg", "2b", 0, 0, 0.5], ["Si", "4h", 0.3858, 0.8858, 0.5]], "relaxed_in": "r²SCAN", "starting_structure": "a calculated one from the Materials Project"}, "ground_state": {"method": "r²SCAN", "program": "dft", "energy_above_hull_meV_per_atom": 0, "magnetic_order": "ferrimagnetic", "kind_of_order_is_decided_in_this_method": false}, "notes_on_the_results": {"notes": ["No spectrum is given, since one of its calculations didn't finish.", "The remaining notes are on the crystal's structure and ground state.", "The magnetic order is undecided, since the lowest states are too close to rank with confidence."]}, "run_times": {"this_calculation": ["r²SCAN single point, 37 runs (20 atoms, 128 k-points, spin-polarised): 27 min to 4.1 h each on 16 vCPUs, summing to 72 h.", "r²SCAN single point, with its SCF unconverged, 87 runs (spin-polarised): from 23 min (20 atoms, 128 k-points) to 4.1 h (40 atoms, 64 k-points) on 16 vCPUs, summing to 183 h.", "r²SCAN single point, stopped by an error, 2 runs (20 atoms, 128 k-points, spin-polarised): 1.9 to 2.1 h each on 16 vCPUs (Intel Xeon).", "r²SCAN single point, out of memory (40 atoms, 64 k-points, spin-polarised): 2 s on 32 vCPUs (Intel Xeon).", "Together these used 4144 vCPU-hours."]}}